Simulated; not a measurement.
{"formula": "PbBrCl", "space_group": "Pnma", "property": "electronic permittivity and Born charges", "method": {"name": "HSE06 perturbation theory, with the ions held, on the structure from r²SCAN+rVV10", "program": "dft", "known_error": "In our tests of HSE06 on 19 crystals without moments, the electronic permittivity was typically 2% from the measured one, and at worst 35% too low."}, "notes": ["The indices and the reflectance, at normal incidence, hold well below the gap and above the vibrations, and the polarisability is by Clausius and Mossotti's relation. A single permittivity is a mean over directions, and the single index and the reflectance follow from the mean electronic permittivity. The principal indices are listed lowest first, and the birefringence is their spread.", "Tensors have x along a and y in the plane of a and b, and a Born tensor is that of the atom at its site's listed position, with a row for each direction of the field.", "The structure's stability wasn't tested in HSE06.", "The values leave out spin–orbit coupling.", "The remaining notes are on the crystal's structure and ground state.", "Without spin–orbit coupling, the gap in r²SCAN+rVV10 of a halide of Tl or Pb is typically about 10% too narrow.", "With spin–orbit coupling a gap in r²SCAN+rVV10 is usually too narrow, so it needn't be nearer the real one than the gap without."], "caution": "Some of these results are doubtful; see the notes after them.", "values": {"electronic_permittivity": 5.27, "refractive_index": 2.3, "principal_refractive_indices": [2.263, 2.302, 2.322], "birefringence": 0.058, "reflectance_below_the_gap": 0.155, "electronic_polarisability_Å3_per_formula_unit": 11.4, "electronic_permittivity_tensor": [[5.3, 0, 0], [0, 5.39, 0], [0, 0, 5.12]], "born_charges_e": [{"site": "Pb", "mean": 3.82, "tensor": [[3.83, 0, -0.03], [0, 3.99, 0], [-0.03, 0, 3.63]]}, {"site": "Br", "mean": -1.86, "tensor": [[-1.98, 0, 0.08], [0, -1.89, 0], [-0.02, 0, -1.7]]}, {"site": "Cl", "mean": -1.96, "tensor": [[-1.85, 0, 0.38], [0, -2.1, 0], [0.21, 0, -1.93]]}]}, "structure": {"cell": {"a": 7.755, "b": 4.572, "c": 9.179}, "sites": [["Pb", "4c", 0.247, 0.25, 0.1045], ["Br", "4c", 0.4719, 0.25, 0.8318], ["Cl", "4c", 0.3585, 0.25, 0.4318]], "relaxed_in": "r²SCAN+rVV10", "starting_structure": "a calculated one from the Materials Project"}, "ground_state": {"method": "r²SCAN+rVV10", "program": "dft", "energy_above_hull_meV_per_atom": 0, "magnetic_order": "none"}, "notes_on_the_results": {"notes": ["Those differ slightly, which adds to the error of any difference between the runs, and can by itself fail a check.", "The field's first k-mesh was too coarse, so HSE06's response is from a finer one.", "The remaining notes are on the crystal's structure and ground state.", "Learned potentials relaxed some other structures of this formula and put them higher, and DFT didn't calculate them, so one may still be lower."]}, "run_times": {"this_property": ["HSE06 single point (12 atoms, 8 k-points): 10 s on 16 vCPUs (AMD EPYC).", "HSE06 DFPT permittivity and Born charges with their ground state (12 atoms, 8 k-points): 6.9 min on 16 vCPUs (AMD EPYC).", "r²SCAN DFPT permittivity and Born charges with their ground state (12 atoms, 8 k-points): 71 s on 4 vCPUs (AMD EPYC).", "r²SCAN DFPT permittivity and Born charges with their ground state (12 atoms, 45 k-points, further k-points of its own for the field's response): 15 s on 16 vCPUs (AMD EPYC).", "HSE06 DFPT permittivity and Born charges with their ground state (12 atoms, 45 k-points, further k-points of its own for the field's response): 59 s on 32 vCPUs (AMD EPYC).", "Together these used 2.6 vCPU-hours."]}}